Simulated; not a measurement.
{"formula": "Na3FeF6", "space_group": "P2_1/c", "property": "refractive index and optical absorption", "method": {"name": "r²SCAN+U by independent particles, moved to HSE06's gap, without excitons, local fields, phonons or spin–orbit coupling", "program": "dft", "known_error": "We have no test on magnets, and in our tests on 54 other crystals with direct gaps over 1.2 eV, it missed the refractive index measured below the gap by 3% on average."}, "notes": ["In a magnet one shift for all transitions is crude, and those within an ion's own shell, which colour many such crystals, are missing.", "The onsets share the error of HSE06's gap. In our tests on 44 magnetic insulators of 3d metals, HSE06 missed the measured gap, mostly an edge of absorption, by 0.7 eV on average, and was usually too wide.", "Coordinates of k are in the reciprocal axes of the conventional cell.", "The remaining notes are on the crystal's structure and ground state.", "In our tests on five chlorides and bromides, the gap in r²SCAN with a U was up to 1.5 eV too narrow. We have tested no fluoride, whose gap may be several eV too narrow.", "r²SCAN+U can choose the wrong magnetic order, or give one to a crystal that really has none."], "caution": "The crystal's structure or ground state is in some doubt; see the notes after the results.", "values": {"refractive_index_at_long_wavelengths": 1.42, "electronic_permittivity": 2.02, "refractive_index_at_589_nm": 1.43, "birefringence_at_long_wavelengths": 0.005, "birefringence_at_589_nm": 0.005, "abbe_number": 54, "onset_of_direct_absorption_at_1_per_μm_eV": 5.43, "onset_above_band_gap_eV": 0.03, "onset_of_direct_absorption_at_10_per_μm_eV": 6.46, "direct_absorption_at_589_nm_per_μm": 0, "efficiency_of_an_ideal_solar_cell_0.5_μm_thick_by_direct_absorption_percent": 0.0}, "structure": {"cell": {"a": 5.453, "b": 5.727, "c": 9.543, "beta": 124.14}, "sites": [["Na", "2a", 0, 0, 0], ["Na", "4e", 0.2237, 0.0622, 0.7437], ["Fe", "2d", 0.5, 0, 0.5], ["F", "4e", 0.1565, 0.1786, 0.4459], ["F", "4e", 0.2562, 0.7193, 0.4252], ["F", "4e", 0.3945, 0.0589, 0.2717]], "relaxed_in": "r²SCAN+U (U = 2.5 eV on Fe)", "starting_structure": "a measured one from the Crystallography Open Database"}, "ground_state": {"method": "r²SCAN+U", "program": "dft", "energy_above_hull_meV_per_atom": 0, "magnetic_order": "antiferromagnetic", "kind_of_order_is_decided_in_this_method": false}, "notes_on_the_results": {"notes": ["Every transition is moved up by 1.35 eV, which makes the least direct gap 5.39 eV, as in HSE06. That is also its band gap.", "The transition across r²SCAN+U's least direct gap, at the zone-boundary point k = (0, 0, 0.5), is forbidden or nearly so: its Kane energy 2|p|²/m is under 0.01 eV. No transition at that point up to 3.0 eV higher has a mean Kane energy of 1 eV.", "The polarisations' onsets lie close together: their spread, from where one reaches 1 per μm to where all do, is 0.03 eV.", "Up to 12 eV, the mean ε₂, smoothed, has peaks of 1.7 at 6.7 eV, 1.4 at 7.8 eV and 2.2 at 9.2 eV.", "The remaining notes are on the crystal's structure and ground state.", "The crystal's relaxation began in space group P2_1 with 20 atoms in the primitive cell, and ended within 0.03 Å of the higher symmetry of space group P2_1/c.", "The magnetic order is undecided, since the lowest states are too close to rank with confidence."]}, "run_times": {"this_property": ["HSE06 single point with band energies (20 atoms, 24 k-points, bands at 4 k-points, spin-polarised): 58 s on 16 vCPUs (AMD EPYC).", "r²SCAN+U single point with independent-particle optics, 2 runs (20 atoms, 160 k-points, spin-polarised): 1.8 min (1 k-point for the optics, 44 empty bands) and 22 min (66 empty bands) on 16 vCPUs (AMD EPYC).", "Together these used 6.7 vCPU-hours."]}}